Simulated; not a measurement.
{"formula": "La3SnO", "space_group": "C2/m", "property": "electric field gradients and quadrupole couplings", "method": {"name": "r²SCAN+rVV10", "program": "dft", "known_error": "In our tests on 74 crystals, 83 quadrupole couplings of various elements lay typically 10% from the measured ones, and within 25% four times in five, though small ones can be far off."}, "notes": ["The gradients are for atoms at rest. Vzz is the tensor's principal value of largest size. A coupling is the size of eQVzz/h, for the isotope's tabulated quadrupole moment Q (Stone, IAEA, INDC(NDS)-0833, 2021). A site's number counts its element's sites in the structure's order.", "Spin–orbit coupling is left out, which can move the gradients at and beside Sn. In our tests it moved some heavy elements' by next to nothing, and Bi's in Bi₂Se₃ by over half."], "caution": "Some of these results are doubtful; see the notes after them.", "structure": {"cell": {"a": 14.555, "b": 4.82, "c": 8.931, "beta": 111.72}, "sites": [["La", "2a", 0, 0, 0], ["La", "2c", 0, 0, 0.5], ["La", "4i", 0.2512, 0, 0.3584], ["La", "4i", 0.3341, 0, 0.0052], ["Sn", "4i", 0.4391, 0, 0.7129], ["O", "4i", 0.1849, 0, 0.0738]], "relaxed_in": "r²SCAN+rVV10", "starting_structure": "a calculated one from the Alexandria database"}, "values": {"sites": {"La1": {"Vzz_1e21_V_per_m2": -10.8, "asymmetry": 0.78, "Vzz_axis": "at 30° to its shortest bond (to O)", "isotope": "139La", "quadrupole_coupling_size_MHz": 53.6, "highest_NQR_line_MHz": 10.7}, "La2": {"Vzz_1e21_V_per_m2": 7.83, "asymmetry": 0.75, "Vzz_axis": "at 85° to its shortest bond (to Sn)", "isotope": "139La", "quadrupole_coupling_size_MHz": 39.0, "highest_NQR_line_MHz": 7.86}, "La3": {"Vzz_1e21_V_per_m2": -18.0, "asymmetry": 0.18, "Vzz_axis": "at 26° to its shortest bond (to O)", "isotope": "139La", "quadrupole_coupling_size_MHz": 89.8, "highest_NQR_line_MHz": 19.2}, "La4": {"Vzz_1e21_V_per_m2": 7.97, "asymmetry": 0.81, "Vzz_axis": "at 90° to its shortest bond (to O)", "isotope": "139La", "quadrupole_coupling_size_MHz": 39.7, "highest_NQR_line_MHz": 7.91}, "Sn": {"Vzz_1e21_V_per_m2": 6.24, "asymmetry": 0.62}, "O": {"Vzz_1e21_V_per_m2": -0.95, "asymmetry": 0.79, "isotope": "17O", "quadrupole_coupling_size_MHz": 0.59, "highest_NQR_line_MHz": 0.162}}}, "ground_state": {"method": "r²SCAN+rVV10", "program": "dft", "energy_above_hull_meV_per_atom": 93, "magnetic_order": "none"}, "notes_on_the_results": {"notes": ["At Sn and O, a coarser mesh of k-points may change the gradient by up to a quarter, or by 0.04 × 10²¹ V/m² where it is small.", "Where the asymmetry is near 1, Vzz's sign and axis say little.", "The remaining notes are on the crystal's structure and ground state.", "The crystal lies 93 meV per atom above another structure of this formula, one from Alexandria in space group Pm-3m."]}, "run_times": {"this_property": ["r²SCAN+rVV10 single point with electric field gradients, 2 runs (10 atoms): 56 s (756 k-points) and 76 s (1,470 k-points) on 16 vCPUs (Intel Xeon)."]}}